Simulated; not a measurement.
{"formula": "Zr4FeCo3", "space_group": "I4/mmm", "property": "optical response and colour of a metal", "method": {"name": "r²SCAN", "program": "dft", "known_error": "In our tests on 21 metals, its reflectance near 633 nm missed the measured one by 4 percentage points in the median, but by 19 to 28 in copper, TiN and AuAl₂, and in an earlier test by 38 in VN."}, "notes": ["The spectrum is that of independent particles, without local fields or spin–orbit coupling. The free electrons' damping isn't calculated, but taken as 0.1 eV. The transitions between bands are smeared by 0.1 eV, and their lifetimes, which would smooth peaks and dips, are left out.", "A reflectance is a flat surface's at normal incidence, and the colour is that of its mirror reflection in daylight. They and ε are means over polarisations. The film is free-standing and has that mean ε, and the sunlight is AM1.5G. The sphere is far smaller than the wavelength, and a value for a range is a mean over photon energy.", "These are the figures of the magnetic order that is given, and can change much with that order. The plasma energy and colour can be far off if the moments are false.", "The lowest plasmon is taken as the first energy at which ε₁ rises through zero with an ε₂ under 2, or under 5 if that zero is sharp. The strongest peak of energy loss can lie far higher. Over 8 eV ε₁ often grazes zero, so the plasmon can be many eV wide, and another zero could have counted. Its energy hasn't been tested against measurement.", "The remaining notes are on the crystal's structure and ground state.", "r²SCAN puts the magnetic metals Cr, Fe and Co too low in energy beside many of their compounds, so one that has been made can seem unstable, most of all where that element is among its competing phases.", "r²SCAN can give a metal moments that are too large, or that the real one lacks, and can choose the wrong order."], "structure": {"cell": {"a": 4.533, "c": 12.812}, "sites": [["Zr", "8g", 0, 0.5, 0.1243], ["Fe", "2a", 0, 0, 0], ["Co", "2b", 0, 0, 0.5], ["Co", "4e", 0, 0, 0.2509]], "relaxed_in": "r²SCAN", "starting_structure": "a calculated one from the Alexandria database"}, "values": {"unscreened_plasma_energy_of_free_electrons_eV": 4.46, "polarisation_of_plasmon_and_onset": "none, as they are those of the mean ε", "lowest_plasmon_eV": 16.51, "interband_onset_eV": null, "reflectance_percent": {"450 nm": 50, "550 nm": 49, "633 nm": 50, "650 nm": 49}, "permittivity_at_633_nm": {"ε1": 9.0, "ε2": 21}, "interband_ε2": {"0.5 eV": 26, "0.75 eV": 16, "1 eV": 15, "1.25 eV": 13, "1.5 eV": 14, "2 eV": 20, "3 eV": 17, "5 eV": 12}, "colour_CIELAB": {"L*": 76, "a*": 0, "b*": 0, "C*": 1}, "sunlight_absorbed_by_an_opaque_piece_percent": 47, "daylight_through_a_10_nm_film_percent": 22, "width_of_hyperbolic_range_eV": 0.0, "absorption_of_a_small_sphere_in_water_um2_per_um3": {"400 to 700 nm": 11, "700 to 1350 nm": 6.9}, "mean_interband_ε2_from_800_to_2500_nm": 16}, "ground_state": {"method": "r²SCAN", "program": "dft", "energy_above_hull_meV_per_atom": 21, "magnetic_order": "ferromagnetic"}, "notes_on_the_results": {"notes": ["The free electrons' plasma energy is 4.46 eV (4.4 across c and 4.5 along c). The mean ε₁ first rises through zero at 1.19 eV, but with an ε₂ of 15 that is too damped to count as a plasmon. The lowest zero that is sharp, or has little loss, is the plasmon at 16.51 eV.", "Up to 8 eV, the mean ε₂ of the transitions between bands has a local peak of 20 at 2.0 eV. It is already over 1 at 0.3 eV, the lowest energy that is looked at, so no onset is given. A clear window, in which it stays under 1 just above the plasmon, is looked for only where the plasmon lies under 5 eV.", "Between 0.5 and 5 eV, a small sphere of it in water absorbs with its most prominent peak at 1.24 eV, where its cross-section for each volume is 8.3 μm² per μm³ and ε is 2.0 + 14i for the polarisation that absorbs most. By 5 eV that cross-section has risen further, to 43. The sphere's plasmon needs ε₁ near −3.5 and a small ε₂."]}, "run_times": {"this_property": ["r²SCAN single point with independent-particle optics (8 atoms, 800 k-points, 400-point k-mesh for the optics, 142 bands, k·p interpolation between the k-points, spin-polarised): 3.3 min on 4 vCPUs (AMD EPYC)."]}}